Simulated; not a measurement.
{"formula": "Rb3K5H8", "space_group": "R-3m", "property": "Bader charges", "method": {"name": "r²SCAN, with Bader's analysis of the density", "program": "our DFT code", "known_error": "In our tests on over 100 crystals, our DFT code's and VASP's mean charges of an element differed by 0.01 e in the median, and by about 0.3 e at most, in perchlorates, where our DFT code's match a calculation with all the electrons."}, "notes": ["A Bader charge is not an oxidation state: in a salt it's usually smaller, and in an alloy it also counts how the atoms share the space.", "Our own script averages the atoms' charges, and gives any maximum of the density on a bond between two like atoms of a non-metal or metalloid to those atoms.", "The remaining notes are on the crystal's structure and ground state.", "The gap in r²SCAN is typically 20 to 30% too narrow, by our tests."], "structure": {"cell": {"a": 8.19, "c": 20.078}, "sites": [["Rb", "9d", 0.5, 0, 0.5], ["K", "3a", 0, 0, 0], ["K", "3b", 0, 0, 0.5], ["K", "9e", 0.5, 0, 0], ["H", "6c", 0, 0, 0.2544], ["H", "18h", 0.1639, 0.8361, 0.5861]], "relaxed_in": "r²SCAN", "starting_structure": "a calculated one from the Alexandria database"}, "values": {"mean_charges_e": {"Rb": 0.77, "K": 0.79, "H": -0.78}, "mean_basin_volumes_Å3": {"Rb": 31.3, "K": 24.6, "H": 21.5}}, "ground_state": {"method": "r²SCAN", "program": "our DFT code", "energy_above_hull_meV_per_atom": 5, "magnetic_order": "none"}, "run_times": {"this_property": ["Our DFT code, r²SCAN single point with Bader charges (16 atoms, 5×5×5 k-mesh): 9 s on 4 vCPUs (Intel Xeon)."]}}